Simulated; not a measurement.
{"film": "amorphous In–Ga oxide (In:Ga = 1:5)", "defect": "an oxygen vacancy", "method": "Plane-wave PAW DFT in VASP 6.6.1, with the potentials In_d, Ga_d_GW, Zn, O and H, at 450 eV, in a periodic amorphous cell of about 72 metal atoms, made self-consistent at the one k-point (¼, ¼, ¼). Each run begins with a rough one in PBEsol, which in a charged cell gives a BRMIX warning, as it starts from neutral atoms. Every run is a single point at a structure that r²SCAN relaxed in our DFT code, in a cell that a learned potential had quenched. A defect's structure is a minimum from a search about one site. It needn't be the lowest there, nor its charge the stable one. The cell has one defect for about 100 O, and a uniform background cancels any charge. Its O are matched to the perfect film's by the least movement, which also names any vacant site, and a distance from the defect is from the nearest of that site and its H. The O K edge is the absorption of X-rays by one O's 1s electron, in the dipole approximation, as the mean of three polarisations. The cell is made self-consistent, without spin, with a whole 1s electron or half of one taken from that O and from the cell, in the meta-GGA r²SCAN or LAK. With that density held, the empty levels are found at four special k-points. A line's energy is its level, plus the cost in total energy of the whole hole in the same functional, plus one constant for each method, which puts crystalline ZnO's highest peak at 537.6 eV, the median of seven published spectra, which span 1.1 eV. Lines are Gaussians, 1 eV wide at half height, and there are no vibrations or excitations of a second electron. Everything is for 528 to 548 eV. The edge is where the cross-section first reaches 0.25 Mb, the mean energy is weighted by it, and a peak is a maximum that stands out by 3% of the highest. An initial-state shift is the depth of r²SCAN's 1s level with no hole, less the mean in the perfect cell. For that, the levels of the half of the atoms that lie furthest from the defect are aligned with the perfect cell's. The O is the hydroxyl's, or at a vacancy the one within 4 Å whose level the vacancy changes most, up or down. It's compared with the O at the same site of the perfect film. A film's spectrum would be the mean over all its O. In, Ga and Zn count as bonded to O within 2.65, 2.35 and 2.5 Å, and to H within 2.45, 2.2 and 2.25, and H to O within 1.3.", "film's_making": "The film is modelled by 8 cubic, periodic and stoichiometric cells of 180 atoms, with no surface and no hydrogen of their own. A learned potential cooled each from a melt, at 10 K/ps from 1,900 to 700 K, at no pressure. r²SCAN relaxed the cells to zero pressure, though a cube keeps a shear stress of about 1 GPa, and aged them: it put a vacancy (neutral, and +2) or a proton at each O, or a hydride beside each metal atom, relaxed, undid that and relaxed again, and kept any form that was over 0.04 eV lower with no O–O or metal–metal bond. A wider search can still find lower ones. A sputtered or ALD film isn't made so, and its structure may differ.", "known_errors": "At three sites in r²SCAN with a whole hole, a 3×3×3 mesh in place of the four k-points changed the cross-section by 1% on average, and moved the edge and peaks by at most 0.1 eV, though a faint peak can come or go. No larger cell was tried, and no second code has repeated a spectrum.", "lab_check": "Six measured peaks of crystalline β-Ga₂O₃, In₂O₃ and Mg(OH)₂ were compared with our nearest ones. On the scale that we had fixed beforehand, from the highest peaks of ZnO and MgO, r²SCAN's with a whole hole were 1.0 eV off on average, or 30% of the peaks' spacing, which misses our bar of 15%. That matched different peaks of MgO, so after seeing the spectra we set the scale here on ZnO alone. On it the miss is 0.5 eV (15%) with a whole hole in either functional, which is no fresh test. Half a hole does as well on the oxides, but gives no separate first peak in the hydroxide. The heights weren't checked, and we found no measured spectrum of a film like these or of a defect.", "series": "O K edges: oxygen vacancies in amorphous In–Ga oxide (In:Ga = 1:5)", "cell": {"name": "cell 8, site 93", "atoms_with_no_defect": "In12 Ga60 O108", "side_Å": 12.98, "film's_density_g/cm³": 5.5}, "charge": "0", "metals_about_the_vacant_site_in_the_perfect_film": "InGa2", "atoms_within_4_Å_of_the_defect_or_described_below,_by_their_numbers_in_this_cell,_xyz_in_Å": "the vacant site: 0.00 0.00 0.00; Ga 16: -0.61 1.07 0.42; Ga 21: 0.88 -0.66 -0.88; O 148: -1.87 -0.31 1.03; O 143: 0.61 -2.48 -0.22; In 2: -0.98 -2.19 1.11; O 103: 1.62 0.79 2.32; O 137: -1.78 2.32 -0.47; O 76: 0.77 -0.94 -2.72; O 113: 2.77 -0.74 -0.84; O 90: -0.74 2.01 2.17; O 123: 1.77 1.82 -1.85; O 157: 0.61 3.11 0.22; Ga 40: 0.54 -0.31 3.28; O 85: 0.39 -2.04 2.63; O 127: -2.78 -1.21 -1.85; O 112: -0.80 1.26 -3.30; In 0: -1.21 -0.89 -3.34; Ga 67: 3.33 0.97 -1.29; Ga 64: -3.55 0.32 1.53; Ga 52: 0.49 3.35 2.03; O 107: 3.34 2.11 0.22; Ga 30: 3.31 1.16 1.83", "O": "atom 85", "is": "the most changed O within 4 Å", "neighbours_(and_how_many_O_each_metal_has)": "Ga at 1.86 Å (4 O), Ga at 1.87 Å (5 O), In at 2.05 Å (5 O)", "from_the_defect_Å": 3.35, "in_the_perfect_film": "Ga at 1.88 Å (4 O), Ga at 1.91 Å (4 O), In at 2.14 Å (5 O)", "moved_from_there_Å": 0.23, "initial-state_shift_in_r²SCAN_eV": 0.14, "of_which_the_change_from_the_perfect_film_eV": -0.3, "absorption_in_the_perfect_film": {"cross-section_in_Mb_at_every_0.5_eV_from_528_eV": {"r²SCAN, whole hole": "0.00 0.00 0.00 0.00 0.00 0.00 0.00 0.02 0.06 0.20 0.51 0.94 1.24 1.28 1.07 0.80 0.66 0.66 0.78 0.87 0.90 0.87 0.78 0.68 0.60 0.50 0.46 0.45 0.42 0.41 0.37 0.31 0.30 0.32 0.30 0.27 0.26 0.26 0.26 0.28 0.30", "r²SCAN, half a hole": "0.00 0.00 0.00 0.00 0.00 0.00 0.01 0.03 0.11 0.25 0.44 0.68 0.88 1.08 1.20 1.03 0.81 0.80 0.87 1.00 1.14 1.12 1.01 0.93 0.80 0.67 0.65 0.63 0.59 0.54 0.46 0.41 0.41 0.38 0.34 0.32 0.31 0.30 0.31 0.31 0.34", "LAK, whole hole": "0.00 0.00 0.00 0.00 0.00 0.00 0.00 0.02 0.07 0.21 0.52 0.92 1.22 1.29 1.07 0.80 0.66 0.64 0.75 0.81 0.83 0.82 0.75 0.65 0.58 0.49 0.44 0.43 0.42 0.42 0.37 0.31 0.30 0.32 0.30 0.27 0.25 0.25 0.26 0.27 0.29"}, "peaks_in_eV_(and_Mb)": {"r²SCAN, whole hole": "534.3 (1.30), 538.0 (0.90)", "r²SCAN, half a hole": "534.9 (1.20), 538.2 (1.16)", "LAK, whole hole": "534.3 (1.30), 538.1 (0.83)"}, "edge_eV": {"r²SCAN, whole hole": 532.61, "r²SCAN, half a hole": 532.51, "LAK, whole hole": 532.57}, "mean_energy_eV": {"r²SCAN, whole hole": 538.39, "r²SCAN, half a hole": 538.8, "LAK, whole hole": 538.36}}, "absorption_with_the_defect": {"cross-section_in_Mb_at_every_0.5_eV_from_528_eV": {"r²SCAN, whole hole": "0.00 0.00 0.00 0.00 0.00 0.00 0.00 0.03 0.11 0.27 0.51 0.74 0.88 0.87 0.77 0.68 0.61 0.64 0.80 0.95 0.99 0.93 0.88 0.90 0.86 0.76 0.70 0.61 0.49 0.39 0.34 0.32 0.31 0.31 0.30 0.29 0.29 0.28 0.29 0.31 0.31", "r²SCAN, half a hole": "0.00 0.00 0.00 0.00 0.00 0.00 0.01 0.05 0.15 0.30 0.47 0.62 0.70 0.76 0.78 0.67 0.57 0.65 0.80 0.98 1.06 1.06 1.07 1.15 1.11 1.02 0.98 0.88 0.70 0.54 0.47 0.44 0.43 0.40 0.38 0.35 0.34 0.34 0.35 0.34 0.34", "LAK, whole hole": "0.00 0.00 0.00 0.00 0.00 0.00 0.00 0.03 0.11 0.27 0.50 0.71 0.85 0.87 0.78 0.69 0.62 0.65 0.79 0.90 0.92 0.87 0.84 0.87 0.83 0.73 0.67 0.59 0.48 0.39 0.34 0.31 0.31 0.31 0.30 0.29 0.27 0.26 0.28 0.30 0.30"}, "peaks_in_eV_(and_Mb)": {"r²SCAN, whole hole": "534.2 (0.90), 537.9 (1.00)", "r²SCAN, half a hole": "534.8 (0.78), 539.6 (1.16)", "LAK, whole hole": "534.3 (0.87), 537.8 (0.93), 539.6 (0.87)"}, "edge_eV": {"r²SCAN, whole hole": 532.45, "r²SCAN, half a hole": 532.34, "LAK, whole hole": 532.44}, "mean_energy_eV": {"r²SCAN, whole hole": 538.84, "r²SCAN, half a hole": 539.3, "LAK, whole hole": 538.81}}, "change_from_the_perfect_film_eV": {"edge": {"r²SCAN, whole hole": -0.16, "r²SCAN, half a hole": -0.17, "LAK, whole hole": -0.13}, "mean energy": {"r²SCAN, whole hole": 0.44, "r²SCAN, half a hole": 0.5, "LAK, whole hole": 0.45}}, "run_times": ["r²SCAN ground state, with core levels and field gradients, in VASP, 2 runs (179 to 180 atoms): 563 to 735 s each on 16 vCPUs (AMD EPYC, Intel Xeon).", "r²SCAN single point with a core hole, and its absorption at that density, in VASP, 2 runs (179 to 180 atoms): 2,953 to 3,032 s each on 16 vCPUs (AMD EPYC).", "r²SCAN single point with half a core hole, and its absorption at that density, in VASP, 2 runs (179 to 180 atoms): 1,582 to 4,121 s each on 16 vCPUs (AMD EPYC, Intel Xeon).", "LAK single point with a core hole, and its absorption at that density, in VASP, 2 runs (179 to 180 atoms): 2,319 to 2,942 s each on 16 vCPUs (AMD EPYC, Intel Xeon).", "LAK ground state, with core levels and field gradients, in VASP, 2 runs (179 to 180 atoms): 698 to 1,049 s each on 16 vCPUs (AMD EPYC, Intel Xeon)."]}